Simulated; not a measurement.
{"formula": "Sr2VH6", "space_group": "Fm-3m", "property": "magnetic ground state among collinear orders", "method": {"name": "r²SCAN", "program": "dft", "known_error": "On insulators without a U in our tests, it told rightly whether a magnet has a net moment or is an antiferromagnet in 124 of 135, missed measured ordered moments by 0.4 μB on average, and gave an order to 9 of 22 that really have none. Its competing phases and elements may have used any of our builds. Put on one zero, their energies agreed within 0.13 meV per atom in nine of ten, but about one magnetic run in fifty ended in another state."}, "notes": ["The moments are spins alone, and a site's is that within a sphere whose radius is about 0.4 of its atom's shortest bond."], "caution": "Some of these results are doubtful; see the notes after them.", "values": {"magnetic_order": "antiferromagnetic", "kind_of_order_is_decided_in_this_method": true, "net_moment_μB_per_formula_unit": 0.0, "site_moments_μB": {"V": [1.64, -1.64]}, "list_of_orders": [{"order": "the ground state's order (spins opposed in 2/3 of the V–V pairs at 5.43 Å)", "energy_meV_per_magnetic_atom": -16.2}, {"order": "spins opposed in half of the V–V pairs at 5.43 Å", "energy_meV_per_magnetic_atom": -12.4}, {"order": "parallel spins", "energy_meV_per_magnetic_atom": 0}, {"order": "no moments", "energy_meV_per_magnetic_atom": 1913}]}, "structure": {"cell": {"a": 7.684}, "sites": [["Sr", "8c", 0.25, 0.25, 0.25], ["V", "4a", 0, 0, 0], ["H", "24e", 0.2366, 0, 0]], "relaxed_in": "r²SCAN", "starting_structure": "a calculated one from the Alexandria database"}, "ground_state": {"method": "r²SCAN", "program": "dft", "energy_above_hull_meV_per_atom": 0}, "notes_on_the_results": {"notes": ["By their coarse meshes of k-points, the list's energies can be several meV off.", "Spins are opposed in 2/3 of the V–V pairs at 5.43 Å and in none at 7.68 Å. The spins form alternating (100) layers, 3.8 Å apart.", "This is the lowest state found from four collinear starts. The list's distances and energies, per V, are from rougher runs with fewer k-points, on the structure relaxed from parallel spins. With the full k-points, and relaxed only where that promised a gain, this state lies 16.2 meV per V below parallel spins. Relaxing this order promised next to no gain, so its structure is the one to which the parallel start relaxed. In the list, the state at +1913 is a metal.", "Without a U, the gap in r²SCAN of a compound with moments on an open d shell can be several times too narrow."]}}